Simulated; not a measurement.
{"formula": "Re2P", "space_group": "Pnma", "property": "a first look at the mean thermal expansion and, from orthorhombic up, each axis's", "method": {"name": "quasi-harmonic phonons in a learned potential, starting from the crystal as relaxed in r²SCAN", "program": "the learned potential PET-MAD", "settings": {"potential": "PET-MAD"}, "run_in": "PET-MAD", "by_quantity": ["bulk modulus: PET-MAD, Reuss's bound at 300 K, on a structure that the potential relaxed and DFT didn't", "Grüneisen parameter: PET-MAD, quasi-harmonic to first order, on a structure that the potential relaxed and DFT didn't, at 300 K", "heat capacity: PET-MAD, quasi-harmonic to first order, at constant pressure, on a structure that the potential relaxed and DFT didn't, at 300 K", "linear thermal expansion: PET-MAD, quasi-harmonic to first order, on a structure that the potential relaxed and DFT didn't, at 300 K; a mean over directions", "mean linear thermal expansion: PET-MAD, quasi-harmonic to first order, on a structure that the potential relaxed and DFT didn't; a mean over directions"], "in_general": "The potential, not DFT, relaxes the crystal, whose phonons are calculated with it pulled and pushed. Grüneisen's relation gives the expansion, at the volume of 0 K. A potential's phonons can change erratically with strain. Which axis expands most is often wrong. The potential gives the forces and stresses. Our own scripts relax the crystal and take its compliance and force constants by finite differences, phonopy interpolates those, and the scripts sum over the modes.", "caveats": ["The phonons are on a dense mesh, with the crystal pulled and pushed a little. The axes are those of its cell in Pnma, with a = 5.51, b = 2.97 and c = 10.05 Å. The values along them are very unsure: the length of our pulls alone can part two equivalent directions by 10 × 10⁻⁶/K, as it did when hcp Zr was treated as orthorhombic. It leaves out electrons, spins, defects, melting and other changes of phase, and any anharmonicity beyond the modes' shift with strain.", "This first-order formula was chosen here over the full quasi-harmonic one because it matched measured expansions better, and this crystal may have been among those compared."]}, "structure": {"cell": {"a": 5.528, "b": 2.946, "c": 10.054}, "sites": [["Re", "4c", 0.1465, 0.25, 0.2131], ["Re", "4c", 0.1749, 0.25, 0.9354], ["P", "4c", 0.0987, 0.25, 0.602]], "relaxed_in": "r²SCAN", "starting_structure": "a measured one from the Crystallography Open Database"}, "values": {"mean_linear_thermal_expansion_at_300_K_by_a_learned_potential_in_10⁻⁶/K": 4.6, "mean_linear_thermal_expansion_from_300_to_1000_K_by_a_learned_potential_in_10⁻⁶/K": 4.8, "mean_Grüneisen_parameter_at_300_K_by_a_learned_potential": 1.19, "thermal_pressure_coefficient_at_300_K_by_a_learned_potential_in_MPa/K": 3.28, "Reuss_bulk_modulus_at_300_K_by_a_learned_potential_in_GPa": "237.1 (and 239.1 at 0 K without vibrations)", "heat_capacity_at_constant_pressure_at_300_K_by_a_learned_potential_in_J/(K·mol_of_atoms)": 22.8, "thermal_expansion_along_a_at_300_K_by_a_learned_potential_in_10⁻⁶/K": 9.7, "thermal_expansion_along_b_at_300_K_by_a_learned_potential_in_10⁻⁶/K": -2.8, "thermal_expansion_along_c_at_300_K_by_a_learned_potential_in_10⁻⁶/K": 6.8}, "notes_on_the_results": {"notes": ["Thermal expansion, quasi-harmonic to first order, in the learned potential PET-MAD, which learned r²SCAN. The potential itself relaxed the crystal, to 13.70 Å³ per atom, and every value here is for that structure, which DFT didn't relax. The phonons are on a dense mesh, with the crystal pulled and pushed a little. The axes are those of its cell in Pnma, with a = 5.51, b = 2.97 and c = 10.05 Å. The values along them are very unsure: the length of our pulls alone can part two equivalent directions by 10 × 10⁻⁶/K, as it did when hcp Zr was treated as orthorhombic. It leaves out electrons, spins, defects, melting and other changes of phase, and any anharmonicity beyond the modes' shift with strain.", "At 300 K the mean linear coefficient is 4.6 × 10⁻⁶/K: 9.7 along a, −2.8 along b and 6.8 along c. The mean coefficient is 3.0 at 100 K, 4.2 at 200 K, 4.7 at 400 K, 4.8 at 500 K, 4.9 at 700 K, 4.9 at 1000 K and 4.9 at 1300 K, and averages 4.8 from 300 to 1000 K. The modes and the stiffness are kept as at 0 K, so a real crystal's coefficient usually rises further when hot.", "At 300 K the coefficient is the mean Grüneisen parameter, 1.19, times the heat capacity, 2.75 J/(K cm³), over three times the bulk modulus, 238.3 GPa by Reuss's bound, all at the volume that zero-point motion gives at 0 K. The first two multiply to the thermal pressure coefficient, by which the pressure rises at fixed volume: 3.28 MPa/K.", "The lowest third of the modes, at 109 cm⁻¹ on average and with 93% of their kinetic energy on Re, have a Grüneisen parameter of 1.14, and add 1.6 × 10⁻⁶/K to the mean coefficient. For the middle third (154 cm⁻¹, 95% on Re) those are 1.18 and 1.6, and for the highest (337 cm⁻¹, 88% on P) 1.26 and 1.4.", "If the cell were held, the thermal pressure would grow by 5.34 along a, 1.34 along b and 4.16 along c, in MPa/K. The compliances that turn that into strain, at the volume of 0 K, are S₁₁ = 2.90, S₂₂ = 3.01, S₃₃ = 3.13, S₁₂ = −1.00, S₁₃ = −1.07 and S₂₃ = −0.35 per TPa.", "Zero-point motion changes the static crystal's volume by +0.20%, and warming to 300 K by a further +0.28%. That takes the bulk modulus from the static crystal's 239.1 GPa to 237.1. The heat capacity at 300 K is 22.7 J/(K·mol of atoms) at constant volume, and 22.8 at constant pressure."]}, "run_times": {"this_calculation": ["The learned potential PET-MAD, relaxation (12 atoms): 17 s on 4 vCPUs (AMD EPYC).", "The learned potential PET-MAD, relaxation, and quasi-harmonic phonons in supercells (12-atom unit cell): 5.9 min on 4 vCPUs (AMD EPYC).", "Together these used 25 vCPU-minutes."]}}